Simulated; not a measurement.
{"material": "amorphous SiO₂/largely crystalline HfO₂ with an oxide layer of 50% La and 50% Mg", "family": "dipole layers between amorphous silica and largely crystalline hafnia", "design": {"dopant": "La", "codopant": "Mg", "share": 50}, "added_cations_1e14_per_cm2": {"La": 3.63, "Mg": 3.63}, "method": "Learned potentials made this structure. NEP89 quenched the two films, and PET-MAD relaxed them, and then, with every mass set to 25 u, melted the middle of the stack at 5000 K, held it at 3200 K for 4.5 ps, cooled it to 1400 K in 9 ps and then to 100 K, and relaxed it. r²SCAN at 500 eV (PAW, Γ point, dipole correction) then relaxed it for up to 12 steps, towards 0.12 eV/Å. Atoms tagged 0 stayed where the potentials put them, and those tagged 2 moved as one body. The undoped stacks' and crystalline oxides' values were calculated beforehand in the DFT code, with the same PAW files. A threshold shift is the vacuum step of a blank, which is the same stack with a layer of HfO₂, less this stack's.", "check_against_measurements": "This method missed its check: for six elements, differences between mean shifts were 0.32 V off, where 0.25 was allowed and predicting no change gives 0.44. That supports a large change's direction, and not its size. The other quantities are unchecked.", "limits": "There is no silicon channel, gate metal or fixed charge, and the layer was put at the interface by hand. The potentials have no explicit long-range electrostatics. PET-MAD's energies favour large dipoles more than r²SCAN's do, so it probably exaggerates differences between layers. The slab's free faces can set its gap. The melt's height is fixed by an assumed volume for each oxide, which the added thickness mostly repeats.", "note": "This is one small glass. Its step scatters from glass to glass by 0.6 to 1.2 V, depending on the layer, so only the mean of many is a prediction. A state's shares are as the DFT code divides it among the atoms, and another division would give other shares.", "zero_of_the_shifts": "The blank only adds HfO₂ to HfO₂, which should shift nothing, yet its vacuum step lies 0.26 ± 0.05 V from that of the stack with no layer, for an unknown cause. So the zero of these shifts is unsure by about that much, and those from the blank were mostly more negative than the measured ones.", "threshold_shift_of_all_cells_V": {"mean": -0.512, "standard_error": 0.077, "cells": 128, "mean_from_the_stack_with_no_layer": -0.247}, "r2SCAN": {"vacuum_step_hafnia_less_silica_eV": -1.415, "slab_gap_eV": 3.584, "highest_filled_state_shares": {"Si": 0.03, "O": 0.95, "Hf": 0.01, "Mg": 0.01, "La": 0.0}, "lowest_empty_state_shares": {"Si": 0.0, "O": 0.42, "Hf": 0.58, "Mg": 0.0, "La": 0.0}, "threshold_shift_V": -0.368, "largest_force_left_eV_per_angstrom": 0.362, "dopants": {"La": {"effective_coordination_number": 5.06, "oxygen_bond_angstrom": 2.416, "share_of_its_oxygens_on_Si": 0.58, "share_of_its_oxygens_on_Hf": 0.47}, "Mg": {"effective_coordination_number": 4.12, "oxygen_bond_angstrom": 2.045, "share_of_its_oxygens_on_Si": 0.71, "share_of_its_oxygens_on_Hf": 0.57}}, "Si_O_Si_bridges": 38, "oxygens_on_one_Si": 20, "O_O_bonds": 0}, "structure_from_the_learned_potentials": {"cell_angstrom": [10.5, 10.5, 29.0], "elements": "Si Si Si O O Si O Si O O O O O Si O Si O Si O O O Si O O Si O O O O O Si Si Si O Si Si O Si O O O O Si O Si O O O O O Si Si O O O Si Si O O O Si O O Si O O O O O O O O O O Hf O Hf Hf Hf O O Hf O O O O O O Hf Hf O Hf Hf O O Hf Hf O O Hf Hf Hf O O O Hf O Hf O Hf Hf O O O O O Hf O O Hf O O O O O O O O O O Hf O O O O O Hf O O Hf O O O Hf O Mg Mg O O La O O O O La Mg Mg O O La O La", "tags": "011111111000010101011101111100100011001111100111110000000001000010010111211122221121122112212122121221212111221211121122111121211211222121222221111111111111111111", "positions_angstrom": [[6.223, 4.49, 6.685], [6.048, 4.174, 9.783], [8.429, 2.65, 10.848], [0.977, 4.989, 9.503], [9.675, 5.434, 13.429], [1.575, 5.803, 10.778], [1.409, 5.028, 12.158], [0.692, 4.818, 13.605], [3.158, 6.078, 10.627], [4.187, 0.811, 6.034], [7.568, 8.087, 6.136], [6.368, 3.982, 8.213], [7.666, 4.291, 5.937], [5.543, 8.689, 17.173], [9.73, 7.758, 7.617], [4.527, 2.213, 11.567], [4.166, 2.169, 8.228], [7.208, 1.749, 13.375], [9.373, 4.705, 7.871], [7.132, 2.768, 14.617], [3.222, 2.031, 12.427], [5.176, 5.55, 14.376], [4.89, 8.663, 6.489], [1.494, 5.53, 14.855], [10.08, 8.247, 16.409], [5.649, 5.7, 10.059], [6.663, 9.564, 10.645], [5.854, 1.861, 12.433], [3.679, 10.112, 8.328], [10.27, 10.38, 7.345], [7.365, 10.478, 9.501], [9.988, 9.17, 8.358], [6.169, 7.696, 6.945], [6.127, 0.39, 8.51], [6.57, 7.936, 10.229], [4.636, 6.199, 11.245], [9.416, 6.224, 5.588], [9.2, 7.764, 6.082], [9.798, 3.203, 10.211], [4.915, 5.604, 12.698], [4.669, 4.179, 14.987], [0.828, 7.255, 10.934], [1.19, 8.894, 10.679], [8.571, 9.499, 9.036], [10.389, 3.931, 8.884], [7.798, 7.252, 10.986], [7.998, 1.336, 10.041], [7.351, 3.818, 10.643], [2.601, 9.363, 11.275], [4.889, 0.906, 15.756], [9.216, 4.729, 6.241], [3.746, 9.859, 6.708], [6.428, 7.874, 8.568], [5.076, 3.48, 6.079], [2.205, 9.547, 6.167], [0.645, 10.102, 6.011], [0.906, 2.618, 6.342], [0.977, 9.071, 8.979], [0.717, 1.18, 5.54], [5.142, 7.761, 11.143], [3.995, 2.358, 6.608], [5.842, 6.102, 6.647], [2.51, 2.918, 6.216], [4.596, 0.791, 8.991], [4.48, 0.87, 10.574], [0.59, 2.769, 7.962], [10.373, 3.712, 5.665], [0.027, 9.538, 11.644], [10.183, 8.895, 5.316], [3.991, 8.731, 16.716], [7.308, 0.232, 13.846], [4.799, 3.414, 10.522], [9.703, 4.629, 21.862], [2.597, 10.17, 18.394], [9.621, 6.75, 19.379], [2.65, 7.08, 18.363], [0.954, 0.494, 22.154], [6.203, 8.403, 23.251], [2.699, 3.156, 23.254], [6.203, 9.876, 21.862], [9.771, 1.832, 18.263], [6.306, 1.294, 19.257], [6.203, 1.904, 21.669], [7.552, 3.04, 19.58], [6.034, 7.253, 17.881], [4.451, 1.86, 23.627], [0.953, 1.864, 23.627], [4.501, 8.41, 20.081], [8.357, 3.25, 17.498], [9.703, 3.158, 23.254], [2.704, 9.879, 21.868], [9.727, 10.08, 19.139], [6.2, 3.155, 23.253], [9.748, 9.64, 17.209], [0.953, 7.112, 23.627], [9.706, 8.407, 23.256], [3.126, 0.148, 16.205], [2.703, 1.907, 21.668], [2.963, 1.939, 17.357], [4.453, 0.493, 22.153], [4.451, 5.741, 22.147], [6.169, 4.481, 19.301], [6.206, 7.153, 21.665], [4.475, 5.506, 19.998], [7.949, 1.86, 23.625], [2.859, 1.529, 19.28], [8.406, 8.48, 19.538], [10.239, 2.896, 19.825], [7.954, 7.11, 23.62], [0.952, 5.746, 22.151], [6.404, 8.011, 19.726], [0.949, 4.307, 23.68], [9.426, 7.034, 17.371], [6.709, 4.439, 17.409], [7.67, 6.024, 19.977], [4.451, 4.301, 23.675], [2.66, 6.726, 16.187], [9.597, 4.478, 18.775], [9.709, 1.909, 21.67], [2.704, 8.405, 23.254], [4.491, 0.652, 20.088], [4.902, 2.924, 19.093], [6.044, 9.746, 18.366], [8.027, 0.475, 20.041], [7.951, 4.302, 23.676], [0.471, 8.491, 19.561], [9.705, 9.879, 21.867], [9.194, 8.038, 15.047], [6.807, 5.868, 14.633], [6.202, 4.626, 21.862], [2.616, 8.598, 19.604], [1.174, 8.086, 16.136], [4.454, 7.108, 23.62], [2.702, 7.156, 21.667], [9.714, 7.158, 21.668], [0.853, 0.808, 20.048], [7.952, 5.741, 22.149], [0.918, 5.845, 20.067], [2.7, 4.629, 21.865], [7.953, 0.491, 22.154], [4.455, 9.55, 23.678], [7.952, 9.551, 23.679], [0.955, 9.555, 23.684], [2.63, 5.19, 19.195], [8.494, 2.281, 12.429], [7.559, 7.13, 16.03], [6.8, 0.27, 15.766], [9.38, 3.84, 15.965], [6.571, 8.844, 15.945], [9.241, 7.718, 12.676], [1.678, 3.315, 19.418], [2.624, 4.936, 17.23], [0.746, 3.221, 13.88], [4.231, 6.765, 14.945], [1.222, 3.223, 16.23], [5.517, 2.816, 16.01], [8.255, 4.426, 14.452], [1.428, 1.043, 15.438], [7.007, 1.653, 17.303], [1.315, 0.933, 13.207], [3.031, 10.0, 14.16], [4.5, 9.73, 12.63]]}, "structure_after_r2SCAN": {"cell_angstrom": [10.5, 10.5, 29.0], "elements": "Si Si Si O O Si O Si O O O O O Si O Si O Si O O O Si O O Si O O O O O Si Si Si O Si Si O Si O O O O Si O Si O O O O O Si Si O O O Si Si O O O Si O O Si O O O O O O O O O O Hf O Hf Hf Hf O O Hf O O O O O O Hf Hf O Hf Hf O O Hf Hf O O Hf Hf Hf O O O Hf O Hf O Hf Hf O O O O O Hf O O Hf O O O O O O O O O O Hf O O O O O Hf O O Hf O O O Hf O Mg Mg O O La O O O O La Mg Mg O O La O La", "tags": "011111111000010101011101111100100011001111100111110000000001000010010111211122221121122112212122121221212111221211121122111121211211222121222221111111111111111111", "positions_angstrom": [[6.223, 4.49, 6.685], [6.011, 4.189, 9.768], [8.399, 2.695, 10.814], [0.939, 5.063, 9.361], [9.59, 5.385, 12.836], [1.566, 5.882, 10.595], [1.548, 4.979, 11.907], [0.564, 4.767, 13.185], [3.085, 6.286, 10.266], [4.187, 0.811, 6.034], [7.568, 8.087, 6.136], [6.368, 3.982, 8.213], [7.666, 4.291, 5.937], [5.102, 8.485, 16.573], [9.73, 7.758, 7.617], [4.526, 2.185, 11.564], [4.166, 2.169, 8.228], [7.2, 1.742, 13.363], [9.373, 4.705, 7.871], [7.172, 2.793, 14.579], [3.205, 1.939, 12.385], [4.936, 5.308, 14.039], [4.89, 8.663, 6.489], [1.201, 5.515, 14.486], [9.686, 8.183, 15.95], [5.546, 5.705, 9.929], [6.716, 9.567, 10.666], [5.854, 1.875, 12.439], [3.679, 10.112, 8.328], [10.27, 10.38, 7.345], [7.369, 10.491, 9.499], [9.988, 9.17, 8.358], [6.169, 7.696, 6.945], [6.127, 0.39, 8.51], [6.52, 7.968, 10.2], [4.498, 6.277, 11.026], [9.416, 6.224, 5.588], [9.2, 7.764, 6.082], [9.804, 3.219, 10.218], [4.556, 5.552, 12.43], [4.493, 3.856, 14.482], [0.8, 7.301, 10.907], [1.209, 8.926, 10.622], [8.571, 9.499, 9.036], [10.389, 3.931, 8.884], [7.702, 7.143, 10.855], [7.997, 1.369, 10.013], [7.334, 3.88, 10.633], [2.586, 9.456, 11.181], [4.512, 0.491, 15.049], [9.216, 4.729, 6.241], [3.746, 9.859, 6.708], [6.428, 7.874, 8.568], [5.076, 3.48, 6.079], [2.205, 9.547, 6.167], [0.645, 10.102, 6.011], [0.906, 2.618, 6.342], [0.977, 9.071, 8.979], [0.717, 1.18, 5.54], [5.098, 7.805, 11.081], [3.995, 2.358, 6.608], [5.842, 6.102, 6.647], [2.51, 2.918, 6.216], [4.596, 0.791, 8.991], [4.532, 0.849, 10.573], [0.59, 2.769, 7.962], [10.373, 3.712, 5.665], [-0.014, 9.619, 11.474], [10.183, 8.895, 5.316], [3.517, 8.544, 16.278], [7.324, 0.236, 13.823], [4.796, 3.385, 10.51], [9.294, 4.62, 21.265], [2.139, 10.126, 17.888], [9.238, 6.621, 18.835], [2.246, 6.944, 17.898], [0.545, 0.485, 21.558], [5.794, 8.393, 22.655], [2.29, 3.147, 22.657], [5.794, 9.867, 21.266], [9.297, 1.905, 17.487], [5.891, 1.357, 18.729], [5.793, 1.895, 21.072], [7.194, 3.045, 18.95], [5.64, 7.137, 17.377], [4.042, 1.85, 23.03], [0.543, 1.855, 23.03], [4.121, 8.474, 19.492], [7.831, 3.238, 16.661], [9.293, 3.149, 22.657], [2.295, 9.87, 21.272], [9.321, 9.971, 18.624], [5.79, 3.146, 22.657], [9.273, 9.594, 16.685], [0.544, 7.103, 23.031], [9.296, 8.398, 22.659], [2.661, -0.055, 15.752], [2.294, 1.897, 21.072], [2.918, 1.805, 16.776], [4.043, 0.483, 21.557], [4.041, 5.732, 21.55], [5.824, 4.537, 18.726], [5.796, 7.144, 21.068], [4.106, 5.533, 19.444], [7.539, 1.85, 23.028], [2.455, 1.48, 18.696], [7.998, 8.445, 19.03], [9.656, 2.845, 19.137], [7.544, 7.1, 23.024], [0.543, 5.737, 21.554], [6.019, 8.002, 19.149], [0.539, 4.297, 23.084], [9.024, 6.984, 16.895], [6.454, 4.646, 16.893], [7.271, 5.998, 19.433], [4.042, 4.292, 23.078], [2.321, 6.627, 15.779], [9.202, 4.52, 18.227], [9.299, 1.9, 21.074], [2.294, 8.396, 22.657], [4.097, 0.648, 19.493], [4.509, 2.997, 18.582], [5.701, 9.655, 17.624], [7.631, 0.492, 19.44], [7.542, 4.293, 23.08], [0.083, 8.423, 18.998], [9.296, 9.87, 21.27], [8.778, 7.927, 14.626], [6.556, 5.666, 14.16], [5.792, 4.617, 21.265], [2.219, 8.493, 19.078], [0.781, 8.052, 15.723], [4.045, 7.098, 23.024], [2.292, 7.147, 21.07], [9.304, 7.149, 21.071], [0.377, 0.77, 19.445], [7.542, 5.732, 21.553], [0.548, 5.769, 19.504], [2.29, 4.62, 21.269], [7.543, 0.482, 21.557], [4.045, 9.54, 23.082], [7.542, 9.542, 23.083], [0.546, 9.546, 23.087], [2.27, 5.05, 18.694], [8.452, 2.333, 12.398], [7.174, 6.902, 15.592], [6.501, -0.007, 15.588], [9.16, 4.097, 15.491], [6.036, 8.571, 15.261], [9.186, 7.742, 12.37], [1.208, 3.204, 18.722], [2.36, 4.798, 16.749], [0.543, 3.182, 13.487], [4.033, 6.452, 14.791], [0.779, 3.173, 15.855], [4.704, 2.394, 15.664], [8.137, 4.45, 13.845], [1.042, 0.972, 15.093], [6.364, 1.656, 16.785], [1.134, 0.924, 12.798], [2.529, 9.757, 13.84], [4.433, 9.758, 12.786]]}, "run_times": ["melt and quench of 2 cells with the learned potential PET-MAD, 64 runs (162 atoms): 2,331 to 4,431 s each on 4 vCPUs (AMD EPYC, Intel Xeon).", "r²SCAN relaxation, 128 runs (162 atoms): 132 to 919 s each on 16 vCPUs (AMD EPYC, Intel Xeon).", "HSE06 single point, 4 runs (162 atoms): 407 to 680 s each on 16 vCPUs (AMD EPYC, Intel Xeon)."]}